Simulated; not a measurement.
{"formula": "Ba4PtCu3", "space_group": "Pmm2", "property": "optical response and colour of a metal", "method": {"name": "r²SCAN", "program": "dft", "known_error": "In our tests on 21 metals, its reflectance near 633 nm missed the measured one by 4 percentage points in the median, but by 19 to 28 in copper, TiN and AuAl₂, and in an earlier test by 38 in VN."}, "notes": ["The spectrum is that of independent particles, without local fields or spin–orbit coupling. The free electrons' damping isn't calculated, but taken as 0.1 eV. The transitions between bands are smeared by 0.1 eV, and their lifetimes, which would smooth peaks and dips, are left out.", "A reflectance is a flat surface's at normal incidence, and the colour is that of its mirror reflection in daylight. They and ε are means over polarisations. The film is free-standing and has that mean ε, and the sunlight is AM1.5G. The sphere is far smaller than the wavelength, and a value for a range is a mean over photon energy. The dip is the lowest clear local minimum from 390 to 750 nm, and its place is only rough.", "r²SCAN puts the filled d bands of Cu too high, so any transitions from them begin too low, in a true metal by some tenths of an eV.", "The lowest plasmon is taken as the first energy at which ε₁ rises through zero with an ε₂ under 2, or under 5 if that zero is sharp. The strongest peak of energy loss can lie far higher."], "values": {"unscreened_plasma_energy_of_free_electrons_eV": 3.1, "least_unscreened_plasma_energy_over_polarisations_eV": 2.07, "polarisation_of_plasmon_and_onset": "along b", "lowest_plasmon_eV": 6.23, "interband_onset_eV": null, "reflectance_percent": {"450 nm": 41, "550 nm": 45, "633 nm": 49, "650 nm": 50}, "permittivity_at_633_nm": {"ε1": -3.1, "ε2": 11}, "dip_in_reflectance": {"wavelength_nm": 480, "reflectance_percent": 41}, "interband_ε2": {"0.5 eV": 27, "0.75 eV": 19, "1 eV": 20, "1.25 eV": 20, "1.5 eV": 17, "2 eV": 11, "3 eV": 8.4, "5 eV": 3.3}, "plasmonic_quality_−ε1/ε2_at_633_nm": 0.28, "colour_CIELAB": {"L*": 73, "a*": 3, "b*": 4, "C*": 5}, "sunlight_absorbed_by_an_opaque_piece_percent": 49, "daylight_through_a_10_nm_film_percent": 42, "width_of_hyperbolic_range_eV": 0.0, "absorption_of_a_small_sphere_in_water_um2_per_um3": {"400 to 700 nm": 25, "700 to 1350 nm": 8.4}, "mean_interband_ε2_from_800_to_2500_nm": 20}, "structure": {"cell": {"a": 4.553, "b": 4.526, "c": 12.408}, "sites": [["Ba", "1a", 0, 0, 0], ["Ba", "1b", 0, 0.5, 0.2818], ["Ba", "1c", 0.5, 0, 0.5249], ["Ba", "1d", 0.5, 0.5, 0.7891], ["Pt", "1a", 0, 0, 0.7141], ["Cu", "1b", 0, 0.5, 0.6054], ["Cu", "1c", 0.5, 0, 0.1868], ["Cu", "1d", 0.5, 0.5, 0.0957]], "relaxed_in": "r²SCAN", "starting_structure": "a guess, made by putting other elements into a known structure and scaling its cell"}, "ground_state": {"method": "r²SCAN", "program": "dft", "energy_above_hull_meV_per_atom": 82, "magnetic_order": "none"}, "notes_on_the_results": {"notes": ["The free electrons' plasma energy is 3.10 eV (3.2 along a, 3.8 along b and 2.1 along c). The plasmon is given for light polarised along b, where the crystal conducts best. That polarisation's ε₁ first rises through zero at 1.12 eV, but with an ε₂ of 21 that is too damped to count as a plasmon. The lowest zero that is sharp, or has little loss, is the plasmon at 6.23 eV. By axis, the lowest plasmons are: 7.58 eV (a zero at 2.28 eV is too damped) along a, 6.23 eV (a zero at 1.12 eV is too damped) along b and 6.60 eV (a zero at 0.75 eV is too damped) along c.", "For light polarised along b, the ε₂ of the transitions between bands is already over 1 at 0.3 eV, the lowest energy that is looked at, so no onset is given. A clear window, in which it stays under 1 just above the plasmon, is looked for only where the plasmon lies under 5 eV.", "At 633 nm, by axis, ε is −1.4 + 9.1i along a, −6.7 + 15i along b and −1.2 + 9.3i along c. Depending on the polarisation, it reflects 44% along a, 60% along b and 44% along c, a contrast of 16 points.", "The absorption of a small sphere of it in water has no strong, clear peak between 0.5 and 5 eV, but rises to 115 μm² per μm³ by 5 eV. The sphere's plasmon needs ε₁ near −3.5 and a small ε₂.", "From 2.12 eV to 4.09 eV, ε₁ is negative for one polarisation and positive for another, and that is the widest of several such stretches. But to count as hyperbolic it has to be larger in size than ε₂ in both, and no such range is 0.05 eV wide. Within that stretch it comes nearest at 2.76 eV, where ε is 1.8 + 7.0i along a, −5.2 + 7.1i along b and 3.6 + 8.7i along c."]}, "run_times": {"this_property": ["r²SCAN single point with independent-particle optics (8 atoms, 240 k-points, 120-point k-mesh for the optics, 154 bands, k·p interpolation between the k-points): 2.2 min on 4 vCPUs (AMD EPYC)."]}}